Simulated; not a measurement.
{"formula": "Mn2Al3", "space_group": "P4_132", "property": "surface energy and work function", "of": {"face": "(1 1 0)", "termination": "half a plane of Al, with Al at 0.43 Å beneath it as cut"}, "method": {"name": "r²SCAN on a slab", "program": "dft", "known_error": "In our r²SCAN tests on four faces of Fe and Ni, work functions were 0.25 to 1.0 eV too low, and Fe's mean surface energy matched measurement; other magnets' are untested."}, "notes": ["The slab was started in the crystal's magnetic order, and no other was tried at the face.", "The surface stress is rough: in our test on one face of a metal, it went from 0.8 to 1.9 N/m with the mesh and the thickness.", "The moments are sizes, for each element's outermost atoms, however deep those lie. Each is within a sphere whose radius is about 0.4 of its atom's shortest bond, so a change in that bond at the face changes the value by that alone.", "The cut leaves half of one plane on each side, and a face that ends in a whole plane can have very different values.", "The cut breaks 29.5 Mn–Al (2.65 to 2.79 Å), 19.7 Al–Al (2.71 to 2.80 Å) and 3.3 Mn–Mn (2.45 Å) bonds per nm², for the two new faces together.", "The slab is bare and stoichiometric. A learned potential (PET-OMat) chose its cut and starting positions, from which r²SCAN relaxed it. A reconstruction may have been missed, and no other thickness was tried.", "The remaining notes are on the crystal's structure and ground state.", "r²SCAN can give a metal moments that are too large, or that the real one lacks, and can choose the wrong order."], "caution": "The crystal's structure or ground state is in some doubt; see the notes after the results.", "structure": {"cell": {"a": 6.538}, "sites": [["Mn", "8c", 0.0638, 0.0638, 0.0638], ["Al", "12d", 0.125, 0.2011, 0.4511]], "relaxed_in": "r²SCAN", "starting_structure": "a calculated one from the Materials Project", "slab": {"atoms": 80, "thickness_A": 18.3, "surface_cell": {"a": 6.55, "b": 9.31, "gamma": 90.0}}}, "values": {"surface_energy_J_per_m2": 1.49, "work_function_eV": 4.25, "tensile_surface_stress_averaged_over_directions_N_per_m": 0.9, "outer_atoms_move_out_from_slab_middle_A": {"Al": -0.13}, "moment_within_spheres_of_topmost_atoms_μB": {"Mn": 3.44}, "their_moment_within_spheres_in_the_crystal_μB": {"Mn": 2.67}}, "ground_state": {"method": "r²SCAN", "program": "dft", "energy_above_hull_meV_per_atom": 92, "magnetic_order": "antiferromagnetic"}, "notes_on_the_results": {"notes": ["Another cut of this face gives 1.51 J/m², as the mean of its two sides.", "The remaining notes are on the crystal's structure and ground state.", "In its magnetic order, a distortion strains the crystal by up to 0.9% and shifts atoms by up to 0.04 Å, which is averaged out in the structure that is given."]}, "run_times": {"this_property": ["The learned potential PET-OMat, first guess at the structure, which DFT may not use (40 atoms): 10 s on 4 vCPUs (AMD EPYC).", "The learned potential PET-OMat, screening and relaxations of candidate slabs, 5 runs: from 8 s (at most 96 atoms) to 2.2 min (at most 179 atoms, 4 faces) on 16 vCPUs (Intel Xeon), summing to 5.6 min.", "r²SCAN relaxation in a fixed cell, 5 runs (spin-polarised, cell with vacuum): from 39 min (80 atoms, 16 k-points, 6 steps) to 4.3 h (120 atoms, 12 k-points, 7 steps) on 16 vCPUs, summing to 10 h.", "r²SCAN relaxation in a fixed cell (120 atoms, 12 k-points, spin-polarised, cell with vacuum, 6 steps): 64 min on 32 vCPUs (AMD EPYC).", "r²SCAN single point, 5 runs (spin-polarised, cell with vacuum): from 16 min (80 atoms, 36 k-points) to 84 min (120 atoms, 24 k-points) on 32 vCPUs (AMD EPYC), summing to 3.0 h.", "r²SCAN single point, 4 runs (spin-polarised): from 3.1 min (40 atoms, 360 k-points) to 60 min (80 atoms, 54 k-points, cell with vacuum) on 16 vCPUs (AMD EPYC), summing to 76 min.", "Together these used 317 vCPU-hours.", "These runs were for 6 cuts of its faces together."]}}